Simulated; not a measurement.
{"formula": "DyPt2Ge2", "space_group": "P4/nmm", "property": "Bader charges", "method": {"name": "r²SCAN, with Bader's analysis of the density", "program": "our DFT code", "known_error": "In our tests on ten compounds of lanthanides with 4f in the core, our DFT code's charge on the lanthanide was 0.03 to 0.08 e higher than VASP's, and no other element's differed by more."}, "notes": ["Sites are numbered by element in the order of the structure's list, and are given only where an element's atoms differ by 0.05 e or more.", "A Bader charge is not an oxidation state: in a salt it's usually smaller, and in an alloy it also counts how the atoms share the space.", "Our own script averages the atoms' charges, and gives any maximum of the density on a bond between two like atoms of a non-metal or metalloid to those atoms.", "Electrons between the atoms, as in an electride, count as an atom's unless the density has a maximum there.", "The values leave out spin–orbit coupling.", "The remaining notes are on the crystal's structure and ground state.", "Dy is calculated as trivalent, with its 4f electrons held in the core, so their moment and levels are left out. Its PAW file is pslibrary's, regenerated with an added f projector that was set by agreement with VASP.", "The ground state's values with spin–orbit coupling are our DFT code's without it, plus the changes that VASP finds in r²SCAN, since our DFT code can't add it with our PAW files that hold 4f electrons in the core."], "values": {"mean_charges_e": {"Dy": 1.75, "Pt": -1.19, "Ge": 0.32}, "charges_of_unlike_sites_e": {"Pt1": -0.96, "Pt2": -1.42, "Ge1": 0.34, "Ge2": 0.29}, "mean_basin_volumes_Å3": {"Dy": 16.8, "Pt": 22.5, "Ge": 15.0}}, "structure": {"origin_choice": 2, "cell": {"a": 4.274, "c": 10.042}, "sites": [["Dy", "2c", 0.25, 0.25, 0.2485], ["Pt", "2a", 0.75, 0.25, 0], ["Pt", "2c", 0.25, 0.25, 0.6267], ["Ge", "2b", 0.75, 0.25, 0.5], ["Ge", "2c", 0.25, 0.25, 0.8669]], "relaxed_in": "r²SCAN", "starting_structure": "a calculated one from the Open Quantum Materials Database"}, "ground_state": {"method": "r²SCAN", "program": "our DFT code", "energy_above_hull_meV_per_atom": 16, "magnetic_order_without_4f_moments": "none"}, "notes_on_the_results": {"notes": ["The remaining notes are on the crystal's structure and ground state.", "The crystal lies 16 meV per atom above another structure of this formula, one built by analogy with a form of LaPt₂Ge₂, in space group P2_1/c."]}, "run_times": {"this_property": ["Our DFT code, r²SCAN single point with Bader charges (10 atoms, 486 k-points): 32 s on 4 vCPUs (AMD EPYC)."]}}